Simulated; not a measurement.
{"material": "amorphous SiO₂/largely crystalline HfO₂ with an oxide layer of 75% V and 25% Tc", "family": "dipole layers between amorphous silica and largely crystalline hafnia", "design": {"dopant": "Tc", "codopant": "V", "share": 75}, "added_cations_1e14_per_cm2": {"Tc": 1.81, "V": 5.44}, "method": "Learned potentials made this structure. NEP89 quenched the two films, and PET-MAD relaxed them, and then, with every mass set to 25 u, melted the middle of the stack at 5000 K, held it at 3200 K for 4.5 ps, cooled it to 1400 K in 9 ps and then to 100 K, and relaxed it. r²SCAN at 500 eV (PAW, Γ point, dipole correction) then relaxed it for up to 12 steps, towards 0.12 eV/Å. Atoms tagged 0 stayed where the potentials put them, and those tagged 2 moved as one body. The undoped stacks' and crystalline oxides' values were calculated beforehand in the DFT code, with the same PAW files. A threshold shift is the vacuum step of a blank, which is the same stack with a layer of HfO₂, less this stack's. In trials with Tc alone, no chain of bonds joined the silica to the hafnia in 8 of 11 cells. The shift of such a cell is that of two separate faces with the oxide between them, and not of a bonded gate stack.", "check_against_measurements": "This method missed its check: for six elements, differences between mean shifts were 0.32 V off, where 0.25 was allowed and predicting no change gives 0.44. That supports a large change's direction, and not its size. The other quantities are unchecked. No measured shift was compared for Tc. No measured shift was compared for V.", "limits": "There is no silicon channel, gate metal or fixed charge, and the layer was put at the interface by hand. The potentials have no explicit long-range electrostatics. PET-MAD's energies favour large dipoles more than r²SCAN's do, so it probably exaggerates differences between layers. The slab's free faces can set its gap. The melt's height is fixed by an assumed volume for each oxide, which the added thickness mostly repeats.", "note": "This is one small glass. Its step scatters from glass to glass by 0.6 to 1.2 V, depending on the layer, so only the mean of many is a prediction. A state's shares are as the DFT code divides it among the atoms, and another division would give other shares.", "zero_of_the_shifts": "The blank only adds HfO₂ to HfO₂, which should shift nothing, yet its vacuum step lies 0.26 ± 0.05 V from that of the stack with no layer, for an unknown cause. So the zero of these shifts is unsure by about that much, and those from the blank were mostly more negative than the measured ones. This layer's mean shift is negative from the blank and positive from the stack with no layer, so the calculation doesn't show which way it moves a threshold.", "r2SCAN": {"vacuum_step_hafnia_less_silica_eV": -0.318, "slab_gap_eV": 0.761, "highest_filled_state_shares": {"Si": 0.0, "O": 0.95, "Hf": 0.05, "V": 0.0, "Tc": 0.0}, "lowest_empty_state_shares": {"Si": 0.0, "O": 0.44, "Hf": 0.02, "V": 0.07, "Tc": 0.47}, "threshold_shift_V": -1.308, "largest_force_left_eV_per_angstrom": 0.107, "dopants": {"Tc": {"effective_coordination_number": 4.14, "oxygen_bond_angstrom": 1.743, "share_of_its_oxygens_on_Si": 0.0, "share_of_its_oxygens_on_Hf": 0.44}, "V": {"effective_coordination_number": 3.85, "oxygen_bond_angstrom": 1.721, "share_of_its_oxygens_on_Si": 0.19, "share_of_its_oxygens_on_Hf": 0.43}}, "Si_O_Si_bridges": 46, "oxygens_on_one_Si": 4, "O_O_bonds": 0}, "structure_from_the_learned_potentials": {"cell_angstrom": [10.5, 10.5, 31.0], "elements": "Si Si O O Si O O Si O Si Si Si O O O O Si Si O O O O Si O O O O O Si O Si O O O O O Si O Si O Si O O O O O O O O O Si O Si Si Si Si O Si O O O O O Si Si O O O O O O Si O O O O O O Hf O O O O O Hf O O Hf O Hf O O Hf O O O Hf Hf O Hf Hf O O Hf O O O O Hf Hf O Hf Hf Hf O O O O Hf O O O O O O O Hf O Hf Hf O O Hf O O O O Hf Hf Hf O Hf O O O V O O O O O O O O O O O V O V O V O Tc O V O O V O O O O Tc", "tags": "100111101110010111010010101001011010100111000111111010001110000100111010112212212112222221111121121222211212222121211112221111112122212121211122111111111111111111111111111111", "positions_angstrom": [[6.81, 5.428, 11.93], [10.06, 7.42, 6.497], [2.42, 7.739, 7.635], [3.498, 7.952, 9.937], [9.916, 10.258, 13.927], [0.916, 3.647, 9.661], [9.059, 5.46, 9.892], [6.4, 3.985, 7.043], [5.301, 10.044, 10.555], [2.782, 1.727, 12.136], [7.222, 0.887, 12.723], [7.18, 6.887, 6.19], [9.618, 8.591, 7.549], [7.361, 1.001, 11.104], [2.889, 2.609, 8.559], [0.699, 9.506, 10.063], [10.221, 4.278, 10.487], [7.939, 4.182, 9.732], [6.654, 5.325, 6.101], [9.209, 2.192, 17.35], [2.307, 5.9, 5.84], [6.117, 7.909, 5.46], [4.049, 4.651, 11.631], [0.992, 3.598, 7.033], [4.341, 4.423, 10.067], [8.722, 7.001, 5.631], [9.702, 7.774, 11.534], [6.251, 1.048, 8.607], [8.091, 9.01, 7.913], [9.216, 5.125, 17.268], [3.432, 8.661, 8.485], [2.094, 1.162, 10.757], [2.428, 8.097, 18.146], [0.709, 1.144, 8.481], [5.33, 5.179, 12.512], [4.889, 4.062, 7.613], [9.013, 6.3, 11.578], [2.571, 5.163, 8.314], [4.986, 8.916, 6.085], [1.766, 8.072, 11.967], [1.613, 0.214, 9.492], [0.236, 10.051, 12.551], [0.806, 8.001, 5.593], [0.138, 6.085, 7.258], [6.625, 2.439, 6.462], [0.207, 0.685, 15.028], [9.066, 3.115, 10.24], [8.228, 5.335, 12.767], [1.746, 2.041, 13.373], [10.48, 5.255, 11.723], [3.193, 7.549, 11.48], [2.778, 10.134, 8.478], [0.43, 8.822, 11.52], [1.266, 2.675, 8.368], [3.678, 4.028, 8.679], [6.469, 0.862, 6.982], [3.1, 5.956, 11.73], [4.863, 9.878, 12.128], [6.687, 2.326, 13.297], [7.447, 4.266, 8.242], [7.717, 10.283, 6.926], [4.834, 8.659, 7.691], [3.55, 8.438, 5.398], [6.669, 0.147, 9.909], [1.484, 5.181, 7.088], [7.299, 7.582, 7.676], [3.494, 3.196, 12.075], [7.741, 9.527, 9.406], [8.584, 0.511, 13.466], [5.354, 0.035, 6.057], [4.306, 8.376, 12.35], [2.321, 7.546, 6.02], [2.596, 5.933, 19.913], [7.653, 4.319, 21.936], [3.585, 4.295, 25.55], [6.03, 7.789, 25.598], [7.562, 2.69, 19.933], [6.35, 6.037, 23.786], [7.467, 0.789, 24.066], [10.336, 1.227, 21.185], [3.629, 6.034, 23.59], [2.434, 7.694, 21.869], [5.012, 7.738, 21.803], [8.884, 9.537, 23.589], [7.467, 4.288, 24.072], [8.838, 7.79, 25.547], [3.584, 0.79, 25.541], [2.218, 7.786, 24.068], [6.025, 0.785, 25.591], [1.182, 4.432, 20.248], [4.986, 0.931, 21.573], [2.185, 2.521, 19.96], [1.348, 0.625, 20.213], [7.791, 7.567, 21.907], [8.832, 0.791, 25.542], [2.653, 1.822, 16.094], [1.594, 7.748, 20.008], [10.132, 6.037, 25.175], [0.117, 6.367, 20.334], [2.218, 4.288, 24.072], [4.883, 9.535, 25.17], [6.349, 2.539, 23.784], [1.104, 9.538, 23.788], [6.425, 4.341, 20.138], [5.787, 9.492, 20.133], [6.029, 4.284, 25.602], [4.892, 2.473, 19.517], [8.877, 2.542, 23.59], [4.881, 6.036, 25.178], [2.215, 0.789, 24.07], [3.628, 2.545, 23.591], [9.018, 5.907, 21.503], [7.47, 7.787, 24.072], [3.705, 2.543, 21.411], [1.099, 6.037, 23.781], [0.735, 6.633, 15.486], [5.304, 6.813, 17.0], [7.614, 0.998, 21.886], [8.949, 2.535, 21.46], [8.836, 4.295, 25.548], [3.631, 9.535, 23.585], [1.098, 2.538, 23.78], [2.752, 9.572, 20.138], [3.981, 10.407, 17.437], [2.459, 4.29, 21.906], [1.265, 4.432, 18.006], [4.458, 1.86, 17.575], [5.268, 6.101, 19.925], [10.131, 9.537, 25.177], [3.888, 6.003, 21.484], [0.78, 7.785, 25.598], [0.774, 0.789, 25.599], [4.88, 2.538, 25.177], [4.965, 4.182, 21.561], [0.779, 4.285, 25.598], [10.236, 4.206, 21.685], [3.588, 7.788, 25.54], [4.127, 9.571, 21.563], [10.129, 2.538, 25.175], [6.546, 7.607, 20.371], [10.265, 8.181, 17.46], [6.516, 0.92, 20.179], [6.354, 9.536, 23.778], [8.878, 6.039, 23.589], [8.061, 8.205, 19.024], [0.38, 8.126, 15.844], [1.381, 0.26, 18.113], [8.444, 0.252, 19.187], [7.774, 5.844, 19.941], [6.331, 1.021, 17.996], [3.804, 4.509, 17.165], [8.129, 3.701, 15.233], [2.5, 0.81, 21.939], [5.368, 2.664, 16.1], [0.09, 9.228, 19.859], [9.766, 8.792, 14.605], [8.672, 9.962, 16.908], [1.348, 2.016, 15.094], [7.352, 6.776, 11.181], [9.229, 9.281, 18.657], [0.446, 3.291, 15.794], [2.449, 9.621, 17.411], [6.167, 10.186, 13.032], [10.183, 3.816, 17.534], [10.012, 3.451, 19.328], [6.769, 2.962, 14.948], [3.794, 0.536, 12.542], [7.381, 1.35, 15.67], [7.975, 0.957, 17.207], [5.881, 4.869, 15.148], [1.878, 9.166, 15.82], [6.444, 4.464, 17.966], [6.794, 4.219, 10.812], [5.343, 5.15, 16.791]]}, "structure_after_r2SCAN": {"cell_angstrom": [10.5, 10.5, 31.0], "elements": "Si Si O O Si O O Si O Si Si Si O O O O Si Si O O O O Si O O O O O Si O Si O O O O O Si O Si O Si O O O O O O O O O Si O Si Si Si Si O Si O O O O O Si Si O O O O O O Si O O O O O O Hf O O O O O Hf O O Hf O Hf O O Hf O O O Hf Hf O Hf Hf O O Hf O O O O Hf Hf O Hf Hf Hf O O O O Hf O O O O O O O Hf O Hf Hf O O Hf O O O O Hf Hf Hf O Hf O O O V O O O O O O O O O O O V O V O V O Tc O V O O V O O O O Tc", "tags": "100111101110010111010010101001011010100111000111111010001110000100111010112212212112222221111121121222211212222121211112221111112122212121211122111111111111111111111111111111", "positions_angstrom": [[6.781, 5.301, 11.976], [10.06, 7.42, 6.497], [2.42, 7.739, 7.635], [3.492, 7.901, 9.909], [9.752, 10.027, 13.864], [0.912, 3.643, 9.659], [9.023, 5.391, 9.923], [6.4, 3.985, 7.043], [5.261, 9.978, 10.507], [2.731, 1.626, 12.168], [7.141, 0.775, 12.704], [7.18, 6.887, 6.19], [9.618, 8.591, 7.549], [7.287, 0.974, 11.097], [2.889, 2.609, 8.559], [0.666, 9.462, 10.024], [10.197, 4.22, 10.492], [7.918, 4.107, 9.734], [6.654, 5.325, 6.101], [8.976, 1.655, 17.296], [2.307, 5.9, 5.84], [6.117, 7.909, 5.46], [4.013, 4.548, 11.661], [0.992, 3.598, 7.033], [4.326, 4.33, 10.096], [8.722, 7.001, 5.631], [9.657, 7.665, 11.46], [6.251, 1.048, 8.607], [8.091, 9.01, 7.913], [8.882, 4.504, 17.428], [3.432, 8.661, 8.485], [2.044, 1.102, 10.774], [1.986, 7.507, 18.179], [0.709, 1.144, 8.481], [5.304, 5.019, 12.556], [4.889, 4.062, 7.613], [8.963, 6.199, 11.603], [2.571, 5.163, 8.314], [4.986, 8.916, 6.085], [1.717, 7.962, 11.883], [1.584, 0.184, 9.485], [0.15, 9.88, 12.537], [0.806, 8.001, 5.593], [0.138, 6.085, 7.258], [6.625, 2.439, 6.462], [0.059, 0.341, 15.031], [9.066, 3.04, 10.195], [8.197, 5.234, 12.809], [1.688, 1.822, 13.423], [10.436, 5.158, 11.755], [3.164, 7.466, 11.437], [2.778, 10.134, 8.478], [0.382, 8.714, 11.45], [1.266, 2.675, 8.368], [3.678, 4.028, 8.679], [6.469, 0.862, 6.982], [3.102, 5.88, 11.714], [4.832, 9.779, 12.083], [6.493, 2.127, 13.331], [7.447, 4.266, 8.242], [7.717, 10.283, 6.926], [4.834, 8.659, 7.691], [3.55, 8.438, 5.398], [6.63, 0.114, 9.895], [1.484, 5.181, 7.088], [7.299, 7.582, 7.676], [3.383, 3.123, 12.112], [7.727, 9.515, 9.404], [8.529, 0.448, 13.412], [5.354, 0.035, 6.057], [4.251, 8.296, 12.324], [2.321, 7.546, 6.02], [2.304, 5.306, 19.988], [7.339, 3.667, 22.0], [3.268, 3.634, 25.628], [5.713, 7.128, 25.676], [7.253, 2.046, 19.982], [6.033, 5.376, 23.864], [7.15, 0.128, 24.144], [10.015, 0.563, 21.262], [3.312, 5.373, 23.667], [2.129, 7.053, 21.946], [4.709, 7.105, 21.878], [8.566, 8.876, 23.667], [7.15, 3.627, 24.15], [8.52, 7.128, 25.624], [3.267, 0.129, 25.619], [1.901, 7.125, 24.145], [5.708, 0.124, 25.668], [0.89, 3.793, 20.347], [4.683, 0.272, 21.672], [1.87, 1.875, 20.034], [1.028, -0.01, 20.288], [7.488, 6.925, 21.978], [8.514, 0.13, 25.62], [2.386, 1.28, 16.16], [1.292, 7.092, 20.09], [9.814, 5.376, 25.253], [-0.178, 5.731, 20.456], [1.901, 3.627, 24.15], [4.566, 8.874, 25.247], [6.032, 1.878, 23.861], [0.786, 8.877, 23.866], [6.142, 3.714, 20.224], [5.467, 8.856, 20.181], [5.712, 3.623, 25.679], [4.585, 1.745, 19.611], [8.56, 1.881, 23.667], [4.564, 5.374, 25.255], [1.898, 0.128, 24.148], [3.311, 1.884, 23.669], [8.709, 5.259, 21.593], [7.153, 7.126, 24.149], [3.403, 1.878, 21.497], [0.782, 5.375, 23.858], [0.201, 6.241, 15.269], [4.31, 5.988, 17.224], [7.298, 0.336, 21.929], [8.624, 1.869, 21.548], [8.518, 3.634, 25.625], [3.314, 8.874, 23.663], [0.781, 1.876, 23.858], [2.42, 8.92, 20.21], [3.596, 9.786, 17.495], [2.153, 3.647, 21.974], [0.932, 3.924, 18.114], [4.104, 1.24, 17.656], [4.977, 5.462, 20.028], [9.813, 8.875, 25.254], [3.594, 5.361, 21.571], [0.463, 7.124, 25.675], [0.457, 0.128, 25.677], [4.563, 1.876, 25.254], [4.656, 3.52, 21.615], [0.461, 3.624, 25.675], [9.923, 3.545, 21.744], [3.27, 7.127, 25.618], [3.803, 8.924, 21.644], [9.812, 1.877, 25.252], [6.246, 6.983, 20.456], [9.851, 7.685, 17.368], [6.191, 0.271, 20.248], [6.037, 8.875, 23.856], [8.56, 5.378, 23.667], [7.737, 7.635, 19.082], [-0.064, 7.721, 15.73], [1.008, -0.332, 18.168], [8.21, -0.285, 19.13], [7.487, 5.213, 20.01], [6.036, 0.414, 17.995], [3.408, 3.391, 17.55], [7.592, 3.445, 15.472], [2.185, 0.155, 22.004], [5.047, 2.014, 16.16], [-0.259, 8.567, 19.864], [9.447, 8.563, 14.474], [8.178, 9.368, 16.863], [1.175, 1.67, 15.117], [7.294, 6.662, 11.228], [8.92, 8.675, 18.664], [0.257, 2.907, 15.85], [2.053, 9.025, 17.442], [6.16, 10.006, 12.967], [9.893, 3.213, 17.649], [9.714, 2.786, 19.399], [6.406, 2.491, 15.071], [3.795, 0.46, 12.515], [7.142, 0.928, 15.67], [7.644, 0.378, 17.227], [5.157, 4.281, 15.292], [1.497, 8.627, 15.818], [6.044, 3.942, 18.004], [6.788, 4.108, 10.832], [4.717, 4.393, 16.974]]}, "run_times": ["melt and quench of 2 cells with the learned potential PET-MAD, 64 runs (174 atoms): 2,580 to 5,944 s each on 4 vCPUs (AMD EPYC, Intel Xeon).", "r²SCAN relaxation, 127 runs (174 atoms): 127 to 1,290 s each on 16 vCPUs (AMD EPYC, Intel Xeon).", "HSE06 single point, 4 runs (174 atoms): 1,443 to 2,003 s each on 16 vCPUs (Intel Xeon)."]}